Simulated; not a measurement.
{"formula": "SrCaZnGe", "space_group": "F-43m", "property": "Bader charges", "method": {"name": "r²SCAN, with Bader's analysis of the density", "program": "our DFT code", "known_error": "In our tests on over 100 crystals, our DFT code's and VASP's mean charges of an element differed by 0.01 e in the median, and by about 0.3 e at most, in perchlorates, where our DFT code's match a calculation with all the electrons."}, "notes": ["A Bader charge is not an oxidation state: in a salt it's usually smaller, and in an alloy it also counts how the atoms share the space.", "Our own script averages the atoms' charges, and gives any maximum of the density on a bond between two like atoms of a non-metal or metalloid to those atoms.", "Electrons between the atoms, as in an electride, count as an atom's unless the density has a maximum there."], "caution": "The crystal's structure or ground state is in some doubt; see the notes after the results.", "values": {"mean_charges_e": {"Sr": 1.28, "Ca": 1.34, "Zn": -0.76, "Ge": -1.86}, "mean_basin_volumes_Å3": {"Sr": 19.8, "Ca": 15.6, "Zn": 29.5, "Ge": 39.7}}, "structure": {"cell": {"a": 7.479}, "sites": [["Sr", "4a", 0, 0, 0], ["Ca", "4b", 0.5, 0.5, 0.5], ["Zn", "4c", 0.25, 0.25, 0.25], ["Ge", "4d", 0.75, 0.75, 0.75]], "relaxed_in": "r²SCAN", "starting_structure": "a calculated one from the Alexandria database"}, "ground_state": {"method": "r²SCAN", "program": "our DFT code", "energy_above_hull_meV_per_atom": 136, "magnetic_order": "none"}, "notes_on_the_results": {"notes": ["The remaining notes are on the crystal's structure and ground state.", "The ground state's bands, in r²SCAN, touch or overlap only slightly, and that functional can close a real gap."]}, "run_times": {"this_property": ["Our DFT code, r²SCAN single point with Bader charges (4 atoms, 2,000 k-points): 8 s on 4 vCPUs (AMD EPYC)."]}}